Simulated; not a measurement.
{"formula": "C4H11NO4", "space_group": "Pca2_1", "property": "relaxed structure and formation energy", "method": {"name": "r²SCAN+rVV10", "program": "dft", "known_error": "On molecular and organic crystals with hydrogen in our tests, none with a Hubbard U, it put 14 formation energies 0.1 eV per atom below their measured enthalpies, and made volumes 5% too small, on average. Its competing phases and elements may have used any of our builds. Put on one zero, their energies agreed within 0.13 meV per atom in nine of ten, but about one magnetic run in fifty ended in another state."}, "notes": ["The hull is built from a list of measured and predicted phases of these elements, in the same method. Most of those were relaxed by a learned potential and then loosely by DFT, which in a few left the potential's cell as it was.", "The formation energy leaves out zero-point energy, which matters with so much hydrogen, and in our tests those of compounds rich in N–H bonds lay 0.06 to 0.19 eV per atom below their measured enthalpies.", "The cohesive energy is relative to free atoms, and not to free molecules.", "An organic compound can lie far above the hull and still keep, since its bonds change only over high barriers.", "The groups are judged by their atoms' distances, and leave out bonds to metals.", "A label such as C1 counts that element's sites, in the structure's order.", "The formation energy is relative to graphite, H₂ molecules, O₂ molecules and N₂ molecules.", "Our list of phases has no other structure of this formula, so none was compared.", "In a crystal of molecules, the gap in r²SCAN+rVV10 was typically 35 to 45% narrower than by G₀W₀ in our tests."], "values": {"formation_energy_eV_per_atom": -0.441, "energy_above_hull_meV_per_atom": 275, "cohesive_energy_eV_per_atom": 4.08, "band_gap_eV": 5.21, "gap_is_direct": false, "least_direct_gap_eV": 5.22, "density_g_per_cm3": 1.46, "volume_Å3_per_atom": 7.82, "magnetic_order": "none", "covalent_groups_of_non_metals_per_formula_unit": {"C4H9NO2": 1, "H2O2": 1}, "dimensions_of_bonding": 0, "is_polar": true, "nearest_neighbours_Å": {"H–O": 0.99, "H–N": 1.04, "C–H": 1.09, "C–O": 1.25}, "neighbours": {"C1": "2 O at 1.25 and 1.26 Å (126° apart) and 1 C at 1.52 Å", "C2": "2 H at 1.09 Å (109° apart), 1 N at 1.49 Å and 1 C at 1.52 Å (N–C–C 112°)", "C3 and C4": "3 H at 1.09 Å and 1 N at 1.49 Å", "H1 and H4": "1 O at 0.99 to 1.00 Å, facing 1 O at 1.62 to 1.68 Å (O–H···O 173 to 174°)", "H2, H3, H5, H6, H7, H8, H10 and H11": "1 C at 1.09 Å", "H9": "1 N at 1.04 Å, facing 1 O at 1.73 Å (N–H···O 159°)", "O1 and O4": "1 H at 0.99 to 1.00 Å and 1 O at 1.45 Å", "O2 and O3": "1 C at 1.25 to 1.26 Å", "N": "1 H at 1.04 Å and 3 C at 1.49 Å"}, "lowest_mixture_of_other_formulas": [{"formula": "H2O", "space_group": "R-3", "share_of_atoms": 0.45, "formation_energy_eV_per_atom": -1.067, "structure_is_from": "the Materials Project"}, {"formula": "NH3·H2O", "space_group": "Pbca", "share_of_atoms": 0.35, "formation_energy_eV_per_atom": -0.675}, {"formula": "C", "share_of_atoms": 0.2}], "energy_above_that_mixture_meV_per_atom": 275}, "measured": ["Measured at 298 K: a = 10.384 Å, b = 5.718 Å and c = 11.412 Å (Kapustin et al., CrystEngComm, 2014; COD 7218134). The relaxed volume is 7.7% smaller. In the measured cell, the relaxed fractional coordinates put every atom but H within 0.14 Å of its measured place, and every H within 0.29 Å. A measured place of H is often rough, above all where it was found with X-rays, which hardly see H and put it too near the atom that it is bonded to.", "Measured: volume 8.47 Å³/atom (298 K, diffraction)."], "structure": {"cell": {"a": 10.162, "b": 5.463, "c": 11.269}, "sites": [["C", "4a", 0.0588, 0.0429, 0], ["C", "4a", 0.1395, 0.2241, 0.0722], ["C", "4a", 0.1509, 0.2912, 0.6766], ["C", "4a", 0.2255, 0.9181, 0.2133], ["H", "4a", 0.0189, 0.6881, 0.8821], ["H", "4a", 0.0657, 0.1957, 0.7123], ["H", "4a", 0.0825, 0.2998, 0.1456], ["H", "4a", 0.1226, 0.6334, 0.4245], ["H", "4a", 0.1205, 0.4191, 0.6078], ["H", "4a", 0.171, 0.3725, 0.0136], ["H", "4a", 0.1652, 0.7777, 0.1721], ["H", "4a", 0.1735, 0.0062, 0.2863], ["H", "4a", 0.1894, 0.0223, 0.5545], ["H", "4a", 0.2025, 0.3832, 0.7485], ["H", "4a", 0.1835, 0.8383, 0.746], ["O", "4a", 0.0305, 0.4157, 0.3239], ["O", "4a", 0.0583, 0.8954, 0.4773], ["O", "4a", 0.1135, 0.8485, 0.9683], ["O", "4a", 0.1488, 0.4744, 0.39], ["N", "4a", 0.2409, 0.1072, 0.623]], "relaxed_in": "r²SCAN+rVV10", "before_relaxation": {"source": "a measured one from the Crystallography Open Database", "space_group": "Pca2_1", "cell": {"a": 10.384, "b": 5.718, "c": 11.412}, "sites": [["C", "4a", 0.0544, 0.0515, 0], ["C", "4a", 0.1363, 0.2241, 0.0677], ["C", "4a", 0.1582, 0.2944, 0.6695], ["C", "4a", 0.2195, 0.9387, 0.2102], ["H", "4a", 0.003, 0.66, 0.8835], ["H", "4a", 0.0809, 0.2199, 0.6966], ["H", "4a", 0.0853, 0.2909, 0.1305], ["H", "4a", 0.109, 0.626, 0.4275], ["H", "4a", 0.1369, 0.4081, 0.6107], ["H", "4a", 0.1618, 0.3503, 0.0159], ["H", "4a", 0.1678, 0.8175, 0.176], ["H", "4a", 0.1721, 0.0138, 0.2718], ["H", "4a", 0.194, 0.031, 0.5605], ["H", "4a", 0.2001, 0.3705, 0.734], ["H", "4a", 0.2031, 0.8718, 0.7417], ["O", "4a", 0.0219, 0.4257, 0.3265], ["O", "4a", 0.0603, 0.89, 0.4832], ["O", "4a", 0.1064, 0.8665, 0.9668], ["O", "4a", 0.1397, 0.4854, 0.3836], ["N", "4a", 0.2464, 0.1149, 0.6183]]}}, "notes_on_the_results": {"notes": ["DFT reaches this structure both by itself and after a learned potential has taken the relaxation's first steps. No distortion of lower symmetry was looked for, except any that an order of spins or orbitals brings, so the crystal may be unstable against one.", "Its volume ends 8% smaller than in the measured structure from which it began. The calculation leaves out thermal and zero-point expansion.", "The strongest bonds, judged by their lengths, form separate C₄H₉O₂N and H₂O₂ groups, and the shortest contact between those is H–O at 1.62 Å. Between atoms other than H it is O–O at 2.62 Å.", "No moments survive from a start with parallel spins.", "The band gap is indirect, from the zone-boundary point k = (0, 0.5, 0) to a point near k = (0, 0.33, 0). At their nearest, the two edges' k-points lie 0.19 Å⁻¹ apart. The least direct gap lies at the zone-boundary point k = (0, 0.5, 0). Here k is in the reciprocal axes of the conventional cell."]}, "run_times": {"relaxation_and_ground_state": ["The learned potential PET-MAD, first guess at the structure, which DFT may not use (80 atoms): 37 s on 4 vCPUs (AMD EPYC).", "r²SCAN+rVV10 single point, 2 runs (80 atoms, 16 k-points, spin-polarised): 25 to 34 s each on 16 vCPUs (Intel Xeon).", "r²SCAN+rVV10 relaxation, 4 runs (80 atoms): from 17 s (72 k-points, 2 steps) to 59 s (16 k-points, 13 steps) on 16 vCPUs, summing to 2.5 min.", "r²SCAN+rVV10 single point with band energies, 2 runs (80 atoms, 16 k-points): 19 s (bands at 13 k-points) and 2.2 min (bands at 55 k-points) on 16 vCPUs (Intel Xeon).", "Together these used 97 vCPU-minutes."]}}